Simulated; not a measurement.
{"formula": "AgNi2VS4", "space_group": "P-42m", "property": "magnetic moments under pressure", "method": {"name": "r²SCAN, from cells of slightly less and more volume with the shape and atoms relaxed, at 0 K", "program": "dft", "known_error": "In our tests of r²SCAN on three strongly magnetic metals, the net moment's fall with pressure was within 12% of the measured one in two of them, but three times too small in YFe₂, and in 29 crystals whose d ln m/d ln V was 1 or more, another meta-GGA found no magnetic order in half, and typically differed by a factor of two in the rest."}, "notes": ["The remaining notes are on the crystal's structure and ground state.", "Without a U, r²SCAN can turn an insulating sulfide or selenide with moments into a metal, as r²SCAN did GaV₄S₈ in our tests, though most such metals had no gap in HSE06 either.", "r²SCAN can give a metal moments that are too large, or that the real one lacks, and can choose the wrong order."], "values": {"log_moment_slope_with_log_volume": 1.14, "hydrostatic_bulk_modulus_GPa": 40.2}, "structure": {"cell": {"a": 5.352, "c": 5.788}, "sites": [["Ag", "1a", 0, 0, 0], ["Ni", "2f", 0.5, 0, 0.5], ["V", "1c", 0, 0, 0.5], ["S", "4n", 0.2476, 0.2476, 0.2986]], "relaxed_in": "r²SCAN", "starting_structure": "a calculated one from the Open Quantum Materials Database"}, "ground_state": {"method": "r²SCAN", "program": "dft", "energy_above_hull_meV_per_atom": 27, "magnetic_order": "antiferromagnetic"}, "notes_on_the_results": {"notes": ["With 2% less and more volume (steps of 0.02 in ln V), and the shape and atoms relaxed, in the same magnetic order, the pressure changes by +0.84 and −0.76 GPa, which is a bulk modulus of 40.2 GPa. Each 1% of volume changes a by 0.29% and c by 0.43%.", "The integral of the spin density's size, which is 0.31 μB per atom, changes by −2.45% when squeezed and by +2.13% when stretched, so d ln m/d ln V is 1.14."]}, "run_times": {"this_property": ["r²SCAN relaxation in a fixed cell, 5 runs (16 atoms, 294 k-points, spin-polarised): from 38 s (1 step) to 76 s (4 steps) on 16 vCPUs (AMD EPYC), summing to 4.7 min."]}}